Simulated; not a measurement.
{"formula": "CsLiSeO4", "space_group": "P31c", "property": "refractive index and optical absorption", "method": {"name": "r²SCAN by independent particles, moved to HSE06's gap, without excitons, local fields, phonons or spin–orbit coupling", "program": "dft", "known_error": "In our tests on 54 crystals with direct gaps over 1.2 eV, it missed the refractive index measured below the gap by 3% on average, while Abbe numbers were about a quarter too high, and absorption near the edge was often only half the measured."}, "notes": ["The onsets share the error of HSE06's gap. In our tests on 19 crystals other than halides to which it gave over 6 eV, HSE06 missed the measured gap, mostly an edge of absorption, by 0.65 eV on average, and was usually too narrow.", "The remaining notes are on the crystal's structure and ground state.", "The gap in r²SCAN is typically 20 to 30% too narrow, by our tests."], "values": {"refractive_index_at_long_wavelengths": 1.6, "electronic_permittivity": 2.55, "refractive_index_at_589_nm": 1.61, "birefringence_at_long_wavelengths": 0.004, "birefringence_at_589_nm": 0.004, "abbe_number": 60, "onset_of_direct_absorption_at_1_per_μm_eV": 7.03, "onset_above_band_gap_eV": 0.88, "onset_of_direct_absorption_at_10_per_μm_eV": 7.32, "direct_absorption_at_589_nm_per_μm": 0, "efficiency_of_an_ideal_solar_cell_0.5_μm_thick_by_direct_absorption_percent": 0.0}, "structure": {"cell": {"a": 5.565, "c": 9.365}, "sites": [["Cs", "2a", 0, 0, 0], ["Li", "2b", "1/3", "2/3", 0.1808], ["Se", "2b", "1/3", "2/3", 0.7941], ["O", "2b", "1/3", "2/3", 0.9697], ["O", "6c", 0.0347, 0.411, 0.7374]], "relaxed_in": "r²SCAN", "starting_structure": "a calculated one, made by putting other elements into a structure from the Materials Project or the Crystallography Open Database and relaxing it with the learned potential PET-OMat"}, "ground_state": {"method": "r²SCAN", "program": "dft", "energy_above_hull_meV_per_atom": 0, "magnetic_order": "none"}, "notes_on_the_results": {"notes": ["Every transition is moved up by 1.26 eV, which makes the least direct gap 6.15 eV, as in HSE06. That is also its band gap.", "The transition across r²SCAN's least direct gap, at Γ, is weak: its Kane energy 2|p|²/m is 0.01 eV, as a mean over polarisations (0.02 across c and 0.00 along c). That is summed over the 2 transitions within about 0.03 eV of the lowest. The first transition at that point whose mean Kane energy is 1 eV or more lies 1.05 eV higher.", "Direct absorption that is under 1 per μm, but can still matter in a thick piece, begins at the least direct gap of 6.15 eV.", "Some polarisation reaches 1 per μm at 6.94 eV, and at 7.09 eV all of them do, a spread of 0.15 eV. By axis, it is first reached at 7.09 eV across c and 6.94 eV along c.", "Up to 13 eV, the mean ε₂, smoothed by 0.1 eV, has peaks of 3.4 at 8.5 eV, 1.3 at 9.1 eV, 2.9 at 10.1 eV and 3.0 at 12.0 eV."]}, "run_times": {"this_property": ["HSE06 single point (14 atoms, 32 k-points): 10 s on 16 vCPUs (AMD EPYC).", "r²SCAN single point with independent-particle optics (14 atoms, 75 k-points, 103 bands, k·p interpolation between the k-points): 42 s on 4 vCPUs (Intel Xeon).", "r²SCAN single point with independent-particle optics (14 atoms, 75 k-points, 1 k-point for the optics, 31 empty bands): 14 s on 4 vCPUs (Intel Xeon).", "Together these used 6.4 vCPU-minutes."]}}